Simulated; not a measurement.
{"formula": "HfVCr", "space_group": "Imma", "property": "orbital make-up of the electronic states", "method": {"name": "r²SCAN, with Löwdin's projections of the states", "program": "our DFT code", "known_error": "In our tests on 61 crystals, our DFT code and VASP agreed within 0.05 eV on a centre and 1 point on a share nine times in ten, but another choice of orbitals often changes a share by 10 to 60% of itself, and typically moves a centre by 0.1 eV, or by 0.3 for an early metal's d and 0.7 for a metal's p."}, "notes": ["Our DFT code projects the states on free atoms' orbitals, made orthogonal by Löwdin's method, and our own script averages over energy, so counts and shares are approximate.", "A shell's centre is the mean energy of the middle 80% of its filled states, over all its element's atoms, and its marks are the means around their 10% and 90% points. Its count includes its share of the bonds, so a formally empty shell has one too.", "Energies are from the Fermi level, and states are counted down to −17 eV. A shell may have gaps between its marks, so its centre is a mean and needn't be a level. Weight in a distant band can pull a mark far out, and the centre too.", "Densities of states are of both spins, and are converged to about 5%, except beside narrow peaks and in dips. Those at the Fermi level are averaged over about 0.1 eV, so beside a steep edge they take in its tail.", "The rest of the states lies in shells that aren't named, such as most elements' outer s, or in no orbital, as between the atoms. Most metals' empty p shells aren't projected on, so their neighbours' counts and shares take in part of that weight.", "These states are calculated without spin–orbit coupling, which would split Hf 5d.", "The remaining notes are on the crystal's structure and ground state.", "r²SCAN puts the magnetic metals Cr, Fe and Co too low in energy beside many of their compounds, so one that has been made can seem unstable, most of all where that element is among its competing phases.", "r²SCAN can give a metal moments that are too large, or that the real one lacks, and can choose the wrong order."], "caution": "The crystal's structure or ground state is in some doubt; see the notes after the results.", "values": {"filled_shells": {"Hf 5d": {"electrons_per_atom": 3.1, "centre_eV": -1.39, "lower_mark_eV": -3.3, "upper_mark_eV": -0.2}, "V 3d": {"electrons_per_atom": 3.9, "centre_eV": -1.17, "lower_mark_eV": -2.9, "upper_mark_eV": -0.2}, "Cr 3d": {"electrons_per_atom": 5.1, "centre_eV": -1.68, "lower_mark_eV": -3.1, "upper_mark_eV": -0.5}}, "states_at_the_fermi_level_per_eV_per_atom": 1.44, "mean_states_per_eV_per_atom_in_ranges_from_the_fermi_level": {"−1.5 to 0 eV": 1.66, "−0.3 to 0 eV": 1.73, "0 to 0.3 eV": 0.89, "0 to 1.5 eV": 0.87}, "shares_at_the_fermi_level_percent": {"V 3d": 34, "Hf 5d": 29, "Cr 3d": 23, "the rest": 15}, "states_at_the_fermi_level_per_eV_per_atom_of_its_element": {"Hf 5d": 1.25, "V 3d": 1.46, "Cr 3d": 0.98}}, "structure": {"cell": {"a": 5.069, "b": 5.143, "c": 7.354}, "sites": [["Hf", "4e", 0, 0.25, 0.6259], ["V", "4a", 0, 0, 0], ["Cr", "4c", 0.25, 0.25, 0.25]], "relaxed_in": "r²SCAN", "starting_structure": "a calculated one from the Open Quantum Materials Database"}, "ground_state": {"method": "r²SCAN", "program": "our DFT code", "energy_above_hull_meV_per_atom": 32, "magnetic_order": "antiferromagnetic"}, "notes_on_the_results": {"notes": ["Within 1.5 eV of the Fermi level the density of states, per eV and atom and averaged over about 0.1 eV, is highest (2.02) at −0.40 eV. It stays above half of that from −1.88 to +0.13 eV, which reaches beyond those 1.5 eV. Within 1.5 eV of the Fermi level it is lowest (0.28) at +0.40 eV.", "The remaining notes are on the crystal's structure and ground state.", "In its magnetic order, a distortion strains the crystal by up to 0.5%, which is averaged out in the structure that is given."]}, "run_times": {"this_property": ["Our DFT code, r²SCAN single point with density of states (6 atoms, 810 k-points, 4,608-point k-mesh for the density of states, spin-polarised): 3.7 min on 16 vCPUs (AMD EPYC)."]}}